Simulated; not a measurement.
{"formula": "RbCaVS4", "space_group": "P2_1/m", "property": "effective masses", "method": {"name": "r²SCAN+rVV10 without spin–orbit coupling or phonons, as the bare bands' conductivity masses, averaged over each edge's carriers at 300 K", "program": "The DFT code and BoltzTraP2 26.3.1", "known_error": "In our tests against HSE06 with spin–orbit coupling, r²SCAN's mean masses were 8% off for the electrons of 12 semiconductors and 13% off for the holes of nine, which were mostly too light."}, "notes": ["A carrier's mass is the harmonic mean over directions.", "The distance to the next band is the least at one k-point, among the states within 0.1 eV of the edge.", "Coordinates of k are in the reciprocal axes of the conventional cell.", "The remaining notes are on the crystal's structure and ground state.", "The gap in r²SCAN+rVV10 is typically 20 to 30% too narrow, by our tests."], "structure": {"cell": {"a": 6.468, "b": 6.655, "c": 8.918, "beta": 108.51}, "sites": [["Rb", "2e", 0.2257, 0.25, 0.4334], ["Ca", "2e", 0.2713, 0.25, 0.9542], ["V", "2e", 0.7077, 0.25, 0.8223], ["S", "2e", 0.9035, 0.25, 0.0637], ["S", "2e", 0.9054, 0.25, 0.67], ["S", "4f", 0.5086, 0.0036, 0.2196]], "relaxed_in": "r²SCAN+rVV10", "starting_structure": "a calculated one from the Alexandria database"}, "values": {"electron_mass_mₑ": 1.8, "electron_masses_by_direction_mₑ": {"along b": 0.93, "at 10° from a": 2.5, "at 10° from the normal to the ab plane": 5.7}, "electron_density_of_states_mass_mₑ": 2.2, "effective_density_of_conduction_states_at_300_K_per_cm3": 8e+19, "conduction_bottom_at": "Γ", "distance_to_the_next_conduction_band_eV": 0.24, "hole_mass_mₑ": 1.2, "hole_masses_by_direction_mₑ": {"along b": 0.51, "at 5° from a": 2.2, "at 5° from the normal to the ab plane": 24}, "hole_density_of_states_mass_mₑ": 3.5, "effective_density_of_valence_states_at_300_K_per_cm3": 1.7e+20, "valence_top_at": "near k = (0.36, 0, −0.63)", "distance_to_the_next_valence_band_eV": 0.0}, "ground_state": {"method": "r²SCAN+rVV10", "program": "dft", "energy_above_hull_meV_per_atom": 4, "magnetic_order": "none"}, "run_times": {"this_property": ["r²SCAN+rVV10 single point with band energies, 5 runs (14 atoms, 24 k-points): from 8 s (bands at 53 k-points) to 68 s (bands at 320 k-points) on 16 vCPUs, summing to 2.1 min.", "r²SCAN+rVV10 single point with band energies, 2 runs (14 atoms, 24 k-points): 10 s (bands at 5 k-points) and 16 s (bands at 1 k-point) on 4 vCPUs (Intel Xeon).", "BoltzTraP2, band interpolation and Boltzmann transport (14 atoms, 9 bands, 520 irreducible k-points): 20 s on 4 vCPUs (AMD EPYC).", "Together these used 36 vCPU-minutes."]}}